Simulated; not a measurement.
{"material": "amorphous SiO₂/largely crystalline HfO₂ with an oxide layer of 75% Ti and 25% Be", "family": "dipole layers between amorphous silica and largely crystalline hafnia", "design": {"dopant": "Ti", "codopant": "Be", "share": 25}, "added_cations_1e14_per_cm2": {"Be": 1.81, "Ti": 5.44}, "method": "Learned potentials made this structure. NEP89 quenched the two films, and PET-MAD relaxed them, and then, with every mass set to 25 u, melted the middle of the stack at 5000 K, held it at 3200 K for 4.5 ps, cooled it to 1400 K in 9 ps and then to 100 K, and relaxed it. r²SCAN at 500 eV (PAW, Γ point, dipole correction) then relaxed it for up to 12 steps, towards 0.12 eV/Å. Atoms tagged 0 stayed where the potentials put them, and those tagged 2 moved as one body. The undoped stacks' and crystalline oxides' values were calculated beforehand in the DFT code, with the same PAW files. A threshold shift is the vacuum step of a blank, which is the same stack with a layer of HfO₂, less this stack's.", "check_against_measurements": "This method missed its check: for six elements, differences between mean shifts were 0.32 V off, where 0.25 was allowed and predicting no change gives 0.44. That supports a large change's direction, and not its size. The other quantities are unchecked. No measured shift was compared for Be. Measured with Ti alone, in other stacks: about +0.25 V for 1 nm of its oxide (Maeng et al., Applied Physics Letters 96, 082905, 2010).", "limits": "There is no silicon channel, gate metal or fixed charge, and the layer was put at the interface by hand. The potentials have no explicit long-range electrostatics. PET-MAD's energies favour large dipoles more than r²SCAN's do, so it probably exaggerates differences between layers. The slab's free faces can set its gap. The melt's height is fixed by an assumed volume for each oxide, which the added thickness mostly repeats.", "note": "This is one small glass. Its step scatters from glass to glass by 0.6 to 1.2 V, depending on the layer, so only the mean of many is a prediction. A state's shares are as the DFT code divides it among the atoms, and another division would give other shares.", "zero_of_the_shifts": "The blank only adds HfO₂ to HfO₂, which should shift nothing, yet its vacuum step lies 0.26 ± 0.05 V from that of the stack with no layer, for an unknown cause. So the zero of these shifts is unsure by about that much, and those from the blank were mostly more negative than the measured ones. This layer's mean shift is negative from the blank and positive from the stack with no layer, so the calculation doesn't show which way it moves a threshold.", "threshold_shift_of_all_cells_V": {"mean": -0.066, "standard_error": 0.066, "cells": 126, "mean_from_the_stack_with_no_layer": 0.199}, "r2SCAN": {"vacuum_step_hafnia_less_silica_eV": -1.769, "slab_gap_eV": 3.019, "highest_filled_state_shares": {"O": 0.95, "Si": 0.04, "Hf": 0.0, "Ti": 0.0, "Be": 0.02}, "lowest_empty_state_shares": {"O": 0.2, "Si": 0.01, "Hf": 0.02, "Ti": 0.78, "Be": 0.0}, "threshold_shift_V": 0.308, "largest_force_left_eV_per_angstrom": 0.421, "dopants": {"Be": {"effective_coordination_number": 2.66, "oxygen_bond_angstrom": 1.541, "share_of_its_oxygens_on_Si": 0.8, "share_of_its_oxygens_on_Hf": 0.2}, "Ti": {"effective_coordination_number": 3.92, "oxygen_bond_angstrom": 1.829, "share_of_its_oxygens_on_Si": 0.37, "share_of_its_oxygens_on_Hf": 0.53}}, "Si_O_Si_bridges": 41, "oxygens_on_one_Si": 14, "O_O_bonds": 0}, "structure_from_the_learned_potentials": {"cell_angstrom": [10.5, 10.5, 29.0], "elements": "O Si O O O O O O O O O O O Si Si Si O O Si Si O O O O Si Si O Si Si O Si O Si O O O O Si O Si Si O O O Si O O O O O Si O O O O O O O Si O Si O Si O O Si Si Si Si O O O Hf O O Hf Hf O O O O O O O O O O O O Hf O O O Hf O Hf O O O O O O Hf O Hf O O Hf Hf Hf O O Hf O O O Hf Hf O O O O Hf O Hf Hf O Hf O Hf O Hf O O Hf Hf O O O Hf O O O Hf O O O Ti Ti Ti O Ti O O Be O O O Ti Be O O O Ti O O", "tags": "0110011100010000110011011111000110010011100000101001011000011110001100111112112222211121222111121121222111221121222211221121212211222112221112121111111111111111111111", "positions_angstrom": [[9.02, 7.674, 6.232], [4.189, 7.641, 14.83], [3.172, 7.665, 11.127], [6.569, 7.898, 8.842], [5.704, 0.952, 7.884], [2.693, 7.678, 14.191], [6.929, 9.642, 13.072], [2.637, 1.458, 10.268], [7.184, 9.766, 6.294], [5.627, 4.313, 5.666], [6.888, 3.154, 7.551], [0.446, 1.632, 11.451], [9.786, 10.264, 6.192], [10.114, 6.482, 6.57], [3.222, 9.884, 6.512], [6.782, 3.162, 5.922], [7.922, 2.356, 14.644], [2.286, 10.205, 12.337], [4.653, 4.762, 6.932], [9.652, 3.538, 6.207], [5.545, 5.738, 10.406], [1.659, 5.679, 15.546], [3.261, 10.345, 8.064], [5.773, 2.997, 9.884], [6.881, 6.652, 14.622], [2.11, 6.889, 10.114], [2.099, 9.528, 10.0], [2.023, 1.254, 11.838], [9.175, 4.836, 8.829], [6.327, 1.685, 5.432], [5.993, 0.391, 6.36], [7.068, 9.987, 10.356], [3.117, 9.269, 11.272], [0.166, 2.249, 6.065], [3.303, 5.57, 6.507], [9.118, 3.03, 12.512], [5.41, 5.811, 7.898], [2.508, 6.942, 6.924], [4.679, 9.756, 11.436], [5.413, 4.204, 10.938], [7.772, 8.771, 9.559], [2.224, 7.022, 8.517], [3.272, 8.268, 6.432], [9.987, 6.098, 8.162], [8.67, 9.215, 6.723], [1.891, 0.118, 5.891], [8.519, 7.893, 10.664], [4.352, 3.371, 7.768], [7.37, 2.768, 17.319], [10.084, 5.055, 5.76], [0.534, 0.724, 6.594], [9.75, 4.08, 10.184], [1.067, 7.062, 6.213], [1.096, 3.947, 12.01], [6.484, 4.111, 12.163], [8.748, 9.251, 8.344], [8.274, 3.358, 5.351], [9.363, 3.619, 7.79], [5.638, 2.512, 8.357], [3.977, 3.824, 11.57], [6.217, 10.219, 11.71], [2.714, 5.451, 13.115], [10.324, 3.168, 11.401], [4.597, 10.316, 5.792], [0.81, 0.624, 8.224], [6.348, 6.304, 9.098], [2.571, 4.6, 11.771], [1.747, 6.357, 14.041], [2.168, 0.381, 9.114], [7.698, 5.417, 9.093], [5.503, 2.428, 14.288], [2.454, 5.334, 10.349], [10.431, 5.17, 16.725], [0.286, 6.698, 13.488], [7.25, 9.071, 19.958], [1.934, 0.818, 23.217], [1.92, 4.455, 19.564], [4.924, 4.067, 17.727], [3.683, 7.217, 23.648], [3.683, 10.024, 23.589], [7.182, 10.026, 23.597], [7.185, 1.967, 23.647], [3.684, 4.775, 23.594], [8.707, 1.335, 19.246], [7.043, 3.762, 19.924], [6.411, 6.595, 18.783], [8.924, 4.821, 21.641], [0.655, 7.184, 10.655], [8.933, 7.542, 21.833], [8.933, 0.82, 23.219], [5.432, 10.069, 21.635], [2.665, 0.785, 18.414], [2.281, 3.244, 17.846], [5.443, 9.747, 19.515], [0.236, 8.956, 19.935], [1.934, 6.069, 23.221], [8.865, 5.308, 18.064], [7.15, 0.24, 15.963], [8.923, 10.07, 21.635], [4.821, 9.424, 17.663], [7.182, 4.777, 23.602], [5.433, 4.821, 21.64], [5.435, 0.82, 23.22], [5.468, 1.141, 19.272], [5.444, 5.058, 19.482], [2.011, 8.94, 17.193], [3.684, 1.965, 23.647], [0.185, 3.406, 22.121], [8.705, 3.268, 18.886], [1.985, 9.577, 19.173], [1.931, 4.817, 21.638], [1.351, 5.653, 18.04], [3.686, 8.655, 22.118], [1.935, 2.29, 21.829], [5.434, 7.542, 21.835], [1.931, 10.066, 21.634], [1.054, 1.732, 16.984], [7.757, 6.834, 17.375], [0.182, 10.024, 23.586], [0.185, 7.217, 23.647], [0.139, 3.566, 19.924], [3.645, 8.856, 19.989], [0.184, 8.654, 22.117], [0.306, 1.911, 15.063], [7.184, 3.41, 22.124], [9.01, 9.967, 19.444], [7.185, 7.218, 23.649], [3.685, 3.406, 22.121], [9.539, 9.588, 14.974], [10.399, 8.878, 16.573], [0.186, 1.966, 23.646], [8.932, 6.071, 23.224], [5.436, 2.292, 21.835], [4.149, 6.797, 16.212], [3.259, 5.24, 16.959], [5.435, 6.07, 23.225], [8.934, 2.294, 21.833], [0.183, 4.775, 23.592], [3.338, 3.71, 15.464], [4.181, 2.27, 18.357], [3.697, 3.405, 20.038], [1.934, 7.54, 21.831], [0.12, 0.112, 17.788], [7.183, 8.659, 22.121], [2.724, 2.085, 13.046], [9.751, 7.003, 16.258], [8.076, 6.479, 13.59], [9.611, 2.95, 14.347], [6.868, 2.613, 13.027], [3.65, 10.044, 16.499], [3.561, 5.752, 19.031], [6.568, 1.956, 16.033], [6.345, 1.328, 11.941], [4.724, 1.424, 16.493], [9.487, 6.068, 13.968], [6.974, 5.665, 15.902], [10.135, 3.179, 17.224], [5.412, 6.969, 13.972], [3.616, 2.201, 14.711], [9.853, 7.53, 11.032], [7.184, 8.042, 15.556], [4.393, 9.251, 15.062], [2.493, 0.927, 15.7], [7.723, 9.59, 14.742], [8.788, 8.703, 17.808], [9.732, 4.692, 14.798]]}, "structure_after_r2SCAN": {"cell_angstrom": [10.5, 10.5, 29.0], "elements": "O Si O O O O O O O O O O O Si Si Si O O Si Si O O O O Si Si O Si Si O Si O Si O O O O Si O Si Si O O O Si O O O O O Si O O O O O O O Si O Si O Si O O Si Si Si Si O O O Hf O O Hf Hf O O O O O O O O O O O O Hf O O O Hf O Hf O O O O O O Hf O Hf O O Hf Hf Hf O O Hf O O O Hf Hf O O O O Hf O Hf Hf O Hf O Hf O Hf O O Hf Hf O O O Hf O O O Hf O O O Ti Ti Ti O Ti O O Be O O O Ti Be O O O Ti O O", "tags": "0110011100010000110011011111000110010011100000101001011000011110001100111112112222211121222111121121222111221121222211221121212211222112221112121111111111111111111111", "positions_angstrom": [[9.02, 7.674, 6.232], [3.197, 7.811, 14.682], [2.933, 7.552, 11.138], [6.569, 7.898, 8.842], [5.704, 0.952, 7.884], [1.731, 7.727, 13.96], [6.517, 9.775, 13.065], [2.568, 1.418, 10.318], [7.184, 9.766, 6.294], [5.627, 4.313, 5.666], [6.888, 3.154, 7.551], [0.223, 1.4, 11.322], [9.786, 10.264, 6.192], [10.114, 6.482, 6.57], [3.222, 9.884, 6.512], [6.782, 3.162, 5.922], [7.185, 2.078, 14.356], [2.179, 10.093, 12.271], [4.653, 4.762, 6.932], [9.652, 3.538, 6.207], [5.544, 5.776, 10.432], [0.662, 5.71, 15.247], [3.261, 10.345, 8.064], [5.689, 3.059, 9.88], [6.027, 6.99, 14.504], [1.947, 6.765, 10.07], [1.975, 9.489, 9.917], [1.797, 1.12, 11.793], [9.175, 4.836, 8.829], [6.327, 1.685, 5.432], [5.993, 0.391, 6.36], [7.046, 9.954, 10.403], [2.949, 9.148, 11.177], [0.166, 2.249, 6.065], [3.303, 5.57, 6.507], [9.118, 3.041, 12.439], [5.41, 5.811, 7.898], [2.508, 6.942, 6.924], [4.531, 9.529, 11.195], [5.368, 4.259, 10.946], [7.813, 8.73, 9.602], [2.224, 7.022, 8.517], [3.272, 8.268, 6.432], [9.987, 6.098, 8.162], [8.67, 9.215, 6.723], [1.891, 0.118, 5.891], [8.557, 7.862, 10.713], [4.352, 3.371, 7.768], [6.511, 3.052, 17.174], [10.084, 5.055, 5.76], [0.534, 0.724, 6.594], [9.676, 4.022, 10.163], [1.067, 7.062, 6.213], [1.174, 3.603, 11.679], [6.402, 4.015, 12.2], [8.748, 9.251, 8.344], [8.274, 3.358, 5.351], [9.363, 3.619, 7.79], [5.638, 2.512, 8.357], [3.961, 3.943, 11.759], [5.958, 10.174, 11.573], [2.068, 5.484, 12.97], [10.255, 2.998, 11.28], [4.597, 10.316, 5.792], [0.81, 0.624, 8.224], [6.348, 6.304, 9.098], [2.446, 4.569, 11.677], [0.918, 6.327, 13.744], [2.168, 0.381, 9.114], [7.698, 5.417, 9.093], [4.682, 2.565, 14.388], [2.459, 5.231, 10.221], [9.44, 5.323, 16.514], [-0.564, 6.571, 12.996], [6.266, 9.319, 19.916], [0.933, 1.099, 23.173], [0.963, 4.733, 19.48], [3.983, 4.315, 17.691], [2.682, 7.498, 23.604], [2.682, 10.305, 23.545], [6.181, 10.307, 23.553], [6.184, 2.248, 23.603], [2.683, 5.056, 23.55], [7.751, 1.599, 19.182], [6.058, 4.035, 19.851], [5.464, 6.826, 18.68], [7.923, 5.102, 21.597], [0.483, 6.927, 10.62], [7.932, 7.824, 21.789], [7.932, 1.102, 23.175], [4.431, 10.35, 21.592], [1.763, 1.051, 18.503], [1.373, 3.459, 17.814], [4.469, 9.993, 19.477], [-0.779, 9.183, 19.947], [0.933, 6.35, 23.177], [7.926, 5.528, 17.927], [6.361, 0.378, 16.129], [7.922, 10.351, 21.591], [3.983, 9.578, 17.614], [6.181, 5.058, 23.558], [4.432, 5.102, 21.596], [4.434, 1.101, 23.177], [4.578, 1.382, 19.243], [4.47, 5.33, 19.418], [1.134, 9.112, 17.323], [2.683, 2.246, 23.603], [-0.816, 3.687, 22.077], [7.765, 3.545, 18.847], [0.974, 9.928, 19.306], [0.93, 5.098, 21.595], [0.397, 5.787, 17.81], [2.685, 8.936, 22.074], [0.934, 2.572, 21.786], [4.433, 7.823, 21.792], [0.93, 10.347, 21.59], [0.149, 1.97, 17.046], [6.836, 7.079, 17.296], [-0.819, 10.306, 23.543], [-0.816, 7.498, 23.603], [-0.836, 3.855, 19.885], [2.66, 9.133, 19.964], [-0.817, 8.935, 22.073], [-0.346, 2.357, 15.075], [6.183, 3.692, 22.08], [8.022, 10.226, 19.411], [6.184, 7.5, 23.606], [2.684, 3.687, 22.077], [8.9, 9.914, 15.122], [9.575, 9.022, 16.702], [-0.815, 2.247, 23.602], [7.932, 6.352, 23.18], [4.435, 2.574, 21.791], [3.12, 6.95, 16.049], [2.29, 5.382, 16.832], [4.434, 6.351, 23.181], [7.933, 2.575, 21.789], [-0.818, 5.056, 23.548], [2.465, 3.838, 15.423], [3.282, 2.505, 18.344], [2.713, 3.661, 19.996], [0.933, 7.821, 21.788], [-0.735, 0.319, 17.91], [6.182, 8.941, 22.077], [2.324, 1.924, 13.105], [8.898, 7.225, 16.18], [7.182, 6.731, 13.449], [8.822, 3.038, 14.198], [5.916, 2.505, 13.047], [2.668, 10.093, 16.56], [2.563, 5.992, 18.941], [5.734, 2.052, 16.02], [5.694, 1.267, 11.803], [3.887, 1.616, 16.528], [8.532, 6.078, 13.62], [6.043, 6.0, 15.789], [9.203, 3.376, 17.226], [4.537, 7.315, 13.893], [2.805, 2.251, 14.856], [9.766, 7.224, 11.375], [6.442, 8.345, 15.436], [3.29, 9.406, 15.025], [1.606, 1.061, 15.85], [7.107, 9.921, 14.783], [7.893, 8.89, 17.819], [8.669, 4.821, 14.613]]}, "run_times": ["melt and quench of 2 cells with the learned potential PET-MAD, 64 runs (166 atoms): 2,324 to 5,666 s each on 4 vCPUs (AMD EPYC, Intel Xeon).", "r²SCAN relaxation, 128 runs (166 atoms): 115 to 806 s each on 16 vCPUs (AMD EPYC, Intel Xeon).", "HSE06 single point, 4 runs (166 atoms): 637 to 804 s each on 16 vCPUs (AMD EPYC, Intel Xeon)."]}